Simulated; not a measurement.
{"formula": "LaSc2Ga6", "space_group": "P6/mmm", "property": "electric field gradients and quadrupole couplings", "method": {"name": "r²SCAN", "program": "dft", "known_error": "In our tests on 74 crystals, 83 quadrupole couplings of various elements lay typically 10% from the measured ones, and within 25% four times in five, though small ones can be far off."}, "notes": ["The gradients are for atoms at rest. Vzz is the tensor's principal value of largest size. A coupling is the size of eQVzz/h, for the isotope's tabulated quadrupole moment Q (Stone, IAEA, INDC(NDS)-0833, 2021)."], "caution": "Some of these results are doubtful; see the notes after them.", "values": {"sites": {"La": {"Vzz_1e21_V_per_m2": 0.79, "asymmetry": 0.0, "isotope": "139La", "quadrupole_coupling_size_MHz": 3.93, "highest_NQR_line_MHz": 0.842}, "Sc": {"Vzz_1e21_V_per_m2": 0.72, "asymmetry": 0.0, "isotope": "45Sc", "quadrupole_coupling_size_MHz": 3.83, "highest_NQR_line_MHz": 0.821}, "Ga": {"Vzz_1e21_V_per_m2": -3.09, "asymmetry": 0.12, "Vzz_axis": "at right angles to c (towards a neighbouring Ga)", "isotope": "69Ga", "quadrupole_coupling_size_MHz": 12.8, "highest_NQR_line_MHz": 6.4}}}, "structure": {"cell": {"a": 7.228, "c": 4.078}, "sites": [["La", "1a", 0, 0, 0], ["Sc", "2c", "1/3", "2/3", 0], ["Ga", "6k", 0.3377, 0, 0.5]], "relaxed_in": "r²SCAN", "starting_structure": "a calculated one from the Alexandria database"}, "ground_state": {"method": "r²SCAN", "program": "dft", "energy_above_hull_meV_per_atom": 79, "magnetic_order": "none"}, "notes_on_the_results": {"notes": ["Among the atoms of Ga, Vzz lies along 3 different directions.", "By Löwdin's projections, Ga's p orbital along the axis of Vzz holds 0.80 electrons, and the two across it 0.83 each on average. These counts move charge from anions to cations, so they compare only between sites with like neighbours, and to about 0.03 electron. In our tests an imbalance of under 0.2 electron followed the gradient poorly.", "At La and Sc, a coarser mesh of k-points may change the gradient by up to a quarter, or by 0.04 × 10²¹ V/m² where it is small."]}, "run_times": {"this_property": ["r²SCAN single point with electric field gradients (9 atoms, 2,880 k-points): 16 s on 16 vCPUs (Intel Xeon).", "r²SCAN single point with electric field gradients (9 atoms, 1,296 k-points): 62 s on 4 vCPUs (Intel Xeon).", "r²SCAN single point (9 atoms, 588 k-points): 26 s on 4 vCPUs (Intel Xeon).", "Together these used 10 vCPU-minutes."]}}